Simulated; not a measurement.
{"formula": "TiV2O4", "space_group": "Fd-3m", "property": "vacancy", "of": {"defect": "O vacancy", "charge": 0}, "method": {"name": "r²SCAN+U (U = 1.4 eV on Ti and 1 eV on V) supercell, relaxed in a fixed cell", "program": "dft", "known_error": ""}, "notes": ["It is in an antiferromagnetic supercell of 112 atoms that repeats every 12.0 Å.", "With a U, the energy of elemental O has a shift that is fitted to measured formation enthalpies.", "In the compound the chemical potential of O is at most its element's, and wherever it is lower, the vacancy costs less by as much.", "Only the neutral defect was calculated, though in a crystal with a gap a charged one may cost less.", "The remaining notes are on the crystal's structure and ground state.", "In our tests on oxides, the gap in r²SCAN with a U missed measured ones by 0.5 eV on average, and was about as often too wide as too narrow.", "r²SCAN+U can choose the wrong magnetic order, or give one to a crystal that really has none."], "caution": "The crystal's structure or ground state is in some doubt; see the notes after the results.", "structure": {"origin_choice": 2, "cell": {"a": 8.521}, "sites": [["Ti", "8a", 0.125, 0.125, 0.125], ["V", "16d", 0.5, 0.5, 0.5], ["O", "32e", 0.2502, 0.2502, 0.2502]], "relaxed_in": "r²SCAN+U (U = 1.4 eV on Ti and 1 eV on V)", "starting_structure": "a calculated one from the Open Quantum Materials Database"}, "values": {"formation_energy_with_its_atom_put_in_its_element_eV": 6.25, "element_as": "O₂'s fitted energy", "change_of_net_moment_muB": 0.0}, "ground_state": {"method": "r²SCAN+U", "program": "dft", "energy_above_hull_meV_per_atom": 0, "magnetic_order": "antiferromagnetic"}, "notes_on_the_results": {"notes": ["Relaxing moves the nearest atoms: 1 Ti by 0.02 Å inwards; 3 V by 0.10 Å inwards on average.", "The crystal's gap in r²SCAN+U is 1.32 eV, and the vacancy leaves no level deep in it, and no free electrons or holes. Its filled levels lie in the valence band or near it, so any electrons that it frees lie that low, which doesn't rule out a deep donor.", "Taken as a simple anion's, the vacancy frees two electrons. A U can hold them on single atoms, so relaxations were started with them on chosen atoms, and with none chosen. In the lowest, they go partly to 1 Ti at 1.8 Å from the empty site. The moment within that atom's sphere is 0.1 μB, against 0.0 in the crystal. Every start ended in that state. Other placements may be lower.", "A learned potential (PET-OMat) gave DFT its first guess, and found no other low minimum by pushing the atoms around this vacancy.", "The remaining notes are on the crystal's structure and ground state.", "In its magnetic order, a distortion strains the crystal by up to 0.4% and shifts atoms by up to 0.03 Å, which is averaged out in the structure that is given."]}, "run_times": {"this_property": ["The learned potential PET-OMat, relaxations of a supercell with a vacancy (111 atoms, 1 defect position): 71 s on 16 vCPUs (AMD EPYC).", "r²SCAN+U single point, 2 runs (111 atoms, spin-polarised): 2.1 min (2×2×2 k-mesh) and 3.6 min (16 k-points) on 16 vCPUs (AMD EPYC).", "r²SCAN+U single point, 2 runs (28 atoms, spin-polarised): 32 s (32 k-points) and 40 s (64 k-points) on 4 vCPUs (AMD EPYC).", "r²SCAN+U relaxation in a fixed cell, 4 runs (2×2×2 k-mesh, spin-polarised): from 2.4 min (111 atoms, 5 steps) to 4.0 min (111 atoms, 6 steps) on 16 vCPUs (AMD EPYC), summing to 12 min.", "Together these used 5.3 vCPU-hours.", "Its runs, timed or not, include those on the perfect crystal, but not any shared ones behind its element's energy."]}}